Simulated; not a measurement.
{"property": "core-level binding energies and their shifts (XPS)", "surface": "bare Mo(110)", "species": "H2 (hydrogen), after a reaction on the surface. It is split into 2 × H (bonded to the surface's Mo). Within the adsorbate 1 H–H bond opened.", "series": ["Core levels of the products of the adsorption of light diatomic gases on bare Mo(110), changing the molecule", "Core levels of the products of the adsorption of H2 on the close-packed faces of bare metals, changing the metal", "Core levels of the products of the adsorption of H2 on the metals, nitrides and oxides that meet in selective deposition, changing the surface"], "slab": "The slab was cut from the bulk crystal, with 4 atomic layers. The lowest 2 are held at the bulk's places. Here its cell has 64 Mo and 2 H in all, on 1.12 nm², which makes 0.89 of the added species per nm².", "definition": "A binding energy is the energy that takes one electron out of that atom's core shell, with the other electrons relaxed and the nuclei held, as in the main line of an X-ray photoelectron spectrum (XPS). It counts from the Fermi level. For a shift from a gas, the clean face's work function is added. A shift is this line less the other, so that a positive one is a higher binding energy. Its initial-state part is the change in the depth of the shell's Kohn–Sham level without a hole, and its final-state part is the rest, which is negative where the hole is better screened. Satellites, multiplets and vibrations are left out.", "method": "Plane-wave PAW DFT in VASP 6.6.1, in r²SCAN, RPBE and PBEsol, all on that one structure, with a cutoff of 450 eV, real-space projectors, Gaussian smearing of 0.15 eV, a Γ-centred 3×3 mesh, and the Coulomb kernel cut off across the vacuum. The PAW files are Mo_sv and H. Each energy is the difference of two self-consistent total energies, with and without the hole (ΔSCF). The hole is spherical and has no spin, and the rest of the core is frozen. The runs have no spin. The electron goes to the Fermi level. Our own classical correction, for a charge and its mirror image with the calculated dipole, takes out the repulsion of the hole's periodic images. Charges are Bader's, from critic2, and count the hole's own. They're only a rough guide to a shift, since a hole makes its atom's basin swell, and the border between two atoms of one element moves easily. So a species' gain of Bader electrons overstates what the hole draws from the slab, most of all where its atom is bonded to the surface. A bond here is a distance within about 0.4 Å of the sum of two covalent radii.", "scale": "The calculation gives only differences, so each functional is made to match one measured line of each element, which no shift depends on: Mo 3d5/2 at 227.9 eV from the Fermi level in molybdenum (as given by the X-Ray Data Booklet).", "known_errors": "Our lab check was on faces of metals, clean and with atoms or small molecules. r²SCAN missed 19 measured shifts of the substrate's own top atoms by 0.07 eV on average, or 20% of their mean size (RPBE by 0.06 eV and PBEsol by 0.06 eV), and by 0.1 at most, and had the right sign in 15 of the 15 of 0.2 eV or more. It missed 34 binding energies by 0.20 eV on average, or 0.05% (RPBE by 0.26 eV and PBEsol by 0.27 eV), and by 0.7 at most. In a change of those from one species or surface to another it missed by 0.29 eV, or 23% of the changes' mean size. That met our own marks. On the molecules by which we chose the PAW files, r²SCAN's shifts differed on average from those of all-electron PySCF, whose whole core relaxes, by 0.17 eV for Mo (3%; 4 molecules; 0.04 eV in the final-state part alone). In tests on Al, Cu or Ru, a line moved by 0.02 eV on average and 0.07 at most with the holes twice as far apart, at the same coverage (6 holes, in PBEsol); by 0.01 eV on average and 0.02 at most with a finer k-mesh (6 holes, in PBEsol); by 0.04 eV on average and 0.14 at most with a cutoff of 600 eV and exact projectors (6 holes, in r²SCAN). At the top of a tall species the holes' distance moved one by 0.11 eV. No thicker slab of a metal was tested. No shift of a surface species from a free molecule was checked against measurements, and such a one also has the error of the face's vacuum level. The lines are for this coverage, and include the field of the species in the other cells. In three PBEsol tests outside metals, a quarter of the coverage moved a line by 0.14 to 0.37 eV, or 14 to 27% of the species' change to the vacuum level. A line also depends on its structure: bonds 0.02 Å shorter moved one molecule's Hf 4f by 0.22 eV.", "substrate": {"about": "Its own lines are of a hole in a supercell of 64 atoms of the bulk crystal, at the slab's calculated lattice. The scales' crystals have lattices of their own, so even a pure metal's line can differ a little from the one that sets its scale.", "binding_energy_eV": {"Mo 3d5/2": {"r²SCAN": 227.9, "RPBE": 227.9, "PBEsol": 227.9}}, "clean_face's_work_function_eV": {"r²SCAN": 4.63, "RPBE": 4.45, "PBEsol": 4.74}, "work_function_with_the_species_in_r²SCAN_eV": 4.6}, "lines": [{"line": "Mo 3d5/2", "atom": "Mo1", "which_is": "surface Mo bonded to 2 H and 10 Mo", "atoms_like_it_with_itself": 2, "bond_lengths_ang": {"H": [1.95, 2.07], "Mo": "2.69 to 3.16"}, "height_over_the_clean_face's_outermost_heavy_atom_ang": 0.0, "binding_energy_eV": {"r²SCAN": 227.83, "RPBE": 227.81, "PBEsol": 227.8}, "shifts": [{"from": "the substrate's own line", "eV": {"r²SCAN": -0.06, "RPBE": -0.09, "PBEsol": -0.1}, "initial-state_part_in_r²SCAN_eV": 0.07, "final-state_part_in_r²SCAN_eV": -0.13}], "in_r²SCAN": {"bader_charge_without_and_with_the_hole_e": [0.23, -0.21], "correction_for_the_hole's_images_already_included_eV": 0.0}}, {"line": "Mo 3d5/2", "atom": "Mo2", "which_is": "surface Mo bonded to H and 10 Mo", "atoms_like_it_with_itself": 2, "bond_lengths_ang": {"H": [1.93], "Mo": "2.65 to 3.16"}, "height_over_the_clean_face's_outermost_heavy_atom_ang": 0.0, "binding_energy_eV": {"r²SCAN": 227.71, "RPBE": 227.69, "PBEsol": 227.69}, "shifts": [{"from": "the substrate's own line", "eV": {"r²SCAN": -0.19, "RPBE": -0.21, "PBEsol": -0.21}, "initial-state_part_in_r²SCAN_eV": -0.06, "final-state_part_in_r²SCAN_eV": -0.13}], "in_r²SCAN": {"bader_charge_without_and_with_the_hole_e": [0.1, -0.34], "correction_for_the_hole's_images_already_included_eV": 0.0}}], "agreement_of_the_functionals": {"shifts_whose_sign_they_agree_on": 1, "shifts_whose_sign_they_disagree_on": 0, "other_shifts_within_0.1_eV_of_zero_in_one_or_more": 1, "their_mean_span": "0.03 eV, or 23% of the shifts' mean size"}, "clean_face's_top_atoms'_binding_energies_in_r²SCAN_eV": ["Mo bonded to 10 Mo, 0.0 Å deep: 227.71", "Mo bonded to 14 Mo, 2.1 Å deep: 228.03"], "structure": {"about": "In Å, with z along the outward normal. The atoms with lines are numbered, and the rest of the species and the slab's nearest atoms follow.", "cell_ang": [[10.891, 0.0, 0.0], [-3.63, 10.268, 0.0], [0.0, 0.0, 18.0]], "atoms": ["Mo1 0.00 0.00 0.00", "Mo2 -0.95 2.62 -0.05", "H -1.28 1.05 1.03", "H -1.48 -1.02 1.03", "Mo -0.02 3.88 -2.20", "Mo -1.84 1.30 -2.18", "Mo -1.84 5.15 -0.04", "Mo -0.92 -1.27 -2.18", "Mo 0.89 1.30 -2.18", "Mo 2.70 0.01 -0.05", "Mo 0.92 -2.57 -0.05", "Mo -3.68 2.60 -0.05", "Mo 1.80 2.57 -0.05", "Mo -2.76 0.03 0.00", "Mo -2.75 3.87 -2.19", "Mo 1.80 -1.27 -2.18", "Mo 0.89 5.15 -0.06", "Mo -1.82 -2.59 -0.05"]}, "run_times": ["the ground state of a slab in VASP, in PBEsol and then RPBE and then r²SCAN (66 atoms): 1,210 s on 16 vCPUs (AMD EPYC).", "a core hole of a slab in VASP, in PBEsol and then RPBE and then r²SCAN, 2 runs (66 atoms): 1,802 to 1,890 s each on 16 vCPUs (Intel Xeon)."]}